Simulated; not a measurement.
{"formula": "Cs2SnP2Se6", "space_group": "P2_1/c", "property": "relaxed structure and ground state", "method": {"name": "PBEsol", "program": "VASP 6.6.1", "in_general": "The crystal is relaxed with density functional theory in VASP, a plane-wave PAW code, using PBEsol, a GGA functional, with spin. DFT starts from a learned potential's guess (PET-MAD or PET-OMat) where that lies near the starting structure, and from the starting structure too where the guess goes far. A few collinear magnetic orders are tried wherever a moment survives, and the relaxation keeps the starting symmetry unless such an order lowers it. All this is at 0 K, for perfectly ordered crystals, without zero-point energy, spin–orbit coupling, a Hubbard U or long-range dispersion forces. VASP gives the energies, forces and stresses, and our own optimiser moves the atoms and the cell, with the stress corrected for the finite cutoff."}, "values": {"volume_Å3_per_atom": 32.37, "density_g_per_cm3": 4.29, "formation_energy_eV_per_atom": -0.598, "band_gap_eV": 1.69, "least_direct_gap_eV": 1.69, "magnetic_order": "none"}, "structure": {"cell": {"a": 10.122, "b": 12.963, "c": 10.882, "beta": 94.17}, "sites": [["Cs", "4e", 0.1218, 0.1667, 0.1034], ["Cs", "4e", 0.3434, 0.6575, 0.8428], ["Sn", "4e", 0.276, 0.0164, 0.7311], ["P", "4e", 0.0241, 0.04, 0.412], ["P", "4e", 0.4722, 0.58, 0.4674], ["Se", "4e", 0.004, 0.5792, 0.7668], ["Se", "4e", 0.1344, 0.6562, 0.1177], ["Se", "4e", 0.2199, 0.1068, 0.4396], ["Se", "4e", 0.2525, 0.5758, 0.4618], ["Se", "4e", 0.437, 0.1911, 0.904], ["Se", "4e", 0.463, 0.0947, 0.2194]], "relaxed_in": "PBEsol", "starting_structure": "a measured one from the Crystallography Open Database", "before_relaxation": {"space_group": "P2_1/c", "cell": {"a": 10.23, "b": 12.99, "c": 10.95, "beta": 94.53}, "sites": [["Cs", "4e", 0.114, 0.1658, 0.0978], ["Cs", "4e", 0.3426, 0.6563, 0.8407], ["Sn", "4e", 0.2774, 0.0184, 0.7303], ["P", "4e", 0.022, 0.0396, 0.4123], ["P", "4e", 0.4707, 0.5792, 0.4663], ["Se", "4e", 0.0004, 0.5792, 0.7695], ["Se", "4e", 0.1366, 0.6526, 0.1178], ["Se", "4e", 0.2126, 0.1068, 0.4346], ["Se", "4e", 0.2551, 0.5718, 0.4591], ["Se", "4e", 0.4426, 0.1911, 0.9076], ["Se", "4e", 0.4643, 0.094, 0.217]]}}, "measured": ["Measured at 293 K: a = 10.230 Å, b = 12.990 Å, c = 10.950 Å and β = 94.53° (Haynes et al., Journal of the American Chemical Society, 2017; COD 4131436). The relaxed volume is 1.8% smaller. In the measured cell, the relaxed fractional coordinates put every atom within 0.10 Å of its measured place."], "notes_on_the_results": {"notes": ["Relaxed Cs₂SnP₂Se₆: space group P2_1/c, 44 atoms in the primitive cell, 32.37 Å³ per atom, 4.29 g/cm³", "Neighbours: Cs1 has 11 Se at 3.61 to 4.29 Å [1 more Se at 4.77 Å]. Cs2 has 10 Se at 3.62 to 4.31 Å and 2 P at 3.85 and 4.23 Å [1 more P at 4.49 Å]. Sn has 6 Se at 2.81 to 3.39 Å. P1 has 3 Se (1 at 2.16 and 2 at 2.21 Å) and 1 P at 2.26 Å. P2 has 3 Se (1 at 2.17, 1 at 2.19 and 1 at 2.22 Å), 1 P at 2.25 Å and 1 Cs at 3.85 Å. Se1, Se2 and Se4 have 1 P at 2.21 to 2.22 Å, 1 Sn at 2.81 to 2.95 Å (P–Se–Sn 81 to 83°) and 4 Cs at 3.62 to 4.31 Å. Se3 and Se5 have 1 P at 2.16 to 2.17 Å, 1 Sn at 3.30 to 3.39 Å and 3 Cs at 3.61 to 4.00 Å. Se6 has 1 P at 2.19 Å, 1 Sn at 3.02 Å (P–Se–Sn 79°) and 3 Cs (1 at 3.71, 1 at 3.77 and 1 at 3.85 Å). The shortest Sn–P distance is 3.37 Å.", "Formation energy: −0.598 eV per atom, from bcc Cs (space group Im-3m), white Sn (space group I4_1/amd; PBEsol puts this form 30 meV per atom lower than grey Sn), black P (space group Cmce; measured enthalpies usually start from red P or else from white P, which lies higher) and trigonal Se (space group P3_121).", "Magnetism: no moments survive from a start with parallel spins.", "Band gap (PBEsol): 1.69 eV, direct, at Γ."]}, "run_times": {"this_calculation": ["The learned potential PET-MAD, first guess at the structure, which DFT may not use (44 atoms): 12 s on 4 vCPUs (AMD EPYC).", "VASP, PBEsol single point, 2 runs (44 atoms): 5.8 min (16 k-points) and 6.5 min (4 k-points, spin-polarised, light settings) on 32 vCPUs.", "The learned potential PET-OMat, finite-difference Hessian to precondition DFT's relaxation (44 atoms): 17 s on 4 vCPUs (AMD EPYC).", "VASP, PBEsol relaxation (44 atoms, 4 k-points, 5 steps): 15 min on 32 vCPUs (AMD EPYC).", "VASP, PBEsol single point with band energies (44 atoms, 8 k-points, bands at 53 k-points): 44 min on 32 vCPUs (AMD EPYC).", "Together these used 38 vCPU-hours."]}}